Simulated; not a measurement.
{"formula": "Sr2Pd4BiSb3", "space_group": "P-4m2", "property": "plasma frequency and Fermi velocity", "method": {"name": "r²SCAN", "program": "The DFT code and BoltzTraP2 26.3.1", "known_error": "In our tests on 28 metals, its plasma frequencies missed the measured ones by 13% in the median and were mostly too high, most of all in the magnets Fe and FeSn, at 1.7 and 2.6 times the measured."}, "notes": ["BoltzTraP2 interpolated the bands from 228 irreducible k-points. The sums over the Fermi surface are at 300 K, without spin–orbit coupling. The plasma frequency is Drude's, unscreened. All electrons are taken to have one mean free path λ, which isn't calculated. Correlations that make electrons heavier are left out."], "values": {"plasma_frequency_eV": 3.77, "rms_fermi_velocity_1e5_m_per_s": 5.88, "resistivity_times_mean_free_path_1e-16_ohm_m2": 21.6, "lowest_plasma_frequency_eV": 2.5, "highest_plasma_frequency_eV": 4.27, "resistivity_times_mean_free_path_along_best_axis_1e-16_ohm_m2": 17.2, "resistivity_times_mean_free_path_along_worst_axis_1e-16_ohm_m2": 43.9}, "structure": {"cell": {"a": 4.692, "c": 10.875}, "sites": [["Sr", "2g", 0, 0.5, 0.2363], ["Pd", "1a", 0, 0, 0], ["Pd", "1b", 0.5, 0.5, 0], ["Pd", "2g", 0, 0.5, 0.6351], ["Bi", "1c", 0.5, 0.5, 0.5], ["Sb", "1d", 0, 0, 0.5], ["Sb", "2g", 0, 0.5, 0.8765]], "relaxed_in": "r²SCAN", "starting_structure": "a calculated one from the Alexandria database"}, "ground_state": {"method": "r²SCAN", "program": "dft", "energy_above_hull_meV_per_atom": 0, "magnetic_order": "none"}, "notes_on_the_results": {"notes": ["The plasma frequency is 4.27 eV in the ab plane and 2.50 along c, with a root mean square of 3.77. On their own k-mesh, these sums have 0.38 states per eV and atom at the Fermi level.", "The resistivity times λ is 17.2 × 10⁻¹⁶ Ω m² in the ab plane and 43.9 along c, with a harmonic mean of 21.6."]}, "run_times": {"this_property": ["r²SCAN single point with band energies (10 atoms, 196 k-points, bands at 40 k-points): 29 s on 4 vCPUs (AMD EPYC).", "r²SCAN single point with band energies, 4 runs (10 atoms, 196 k-points): from 14 s (bands at 98 k-points) to 39 s (bands at 320 k-points) on 16 vCPUs (AMD EPYC), summing to 1.9 min.", "BoltzTraP2, band interpolation and Boltzmann transport, 3 runs (10 atoms, 5 bands): from 5 s (40 irreducible k-points) to 7 s (98 irreducible k-points) on 4 vCPUs (Intel Xeon), summing to 17 s.", "Together these used 34 vCPU-minutes."]}}